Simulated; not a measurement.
{"formula": "Sr5Nb4O15", "space_group": "P-3c1", "property": "relaxed structure and ground state", "method": {"name": "PBE0", "program": "dft", "in_general": "The crystal is relaxed with density functional theory in a plane-wave PAW code, using PBE0, a hybrid functional with a quarter of exact exchange, with spin. DFT starts from a learned potential's guess (PET-MAD or PET-OMat) where that lies near the starting structure, and from the starting structure too where the guess goes far. A few collinear magnetic orders are tried wherever a moment survives, and the relaxation keeps the starting symmetry unless such an order lowers it. All this is at 0 K, for perfectly ordered crystals, without zero-point energy, spin–orbit coupling, a Hubbard U or long-range dispersion forces. Here r²SCAN relaxes each crystal first and searches its magnetic orders. PBE0 then relaxes it again on a coarser k-mesh, and its energy is corrected to the usual mesh by the change that r²SCAN shows between the two. In HSE06, where we tested it, that leaves an error of about 2 meV per atom in an insulator, and up to 20 in a metal. Where both functionals give a crystal no moments and a gap of over 0.15 eV, and r²SCAN shows that the coarser mesh displaces its structure, that is corrected in the same way."}, "values": {"volume_Å3_per_atom": 13.25, "density_g_per_cm3": 5.48, "formation_energy_eV_per_atom": -3.055, "band_gap_eV": 5.23, "least_direct_gap_eV": 5.26, "magnetic_order": "none"}, "structure": {"cell": {"a": 5.654, "c": 22.979}, "sites": [["Sr", "2a", 0, 0, 0.25], ["Sr", "4d", "1/3", "2/3", 0.0288], ["Sr", "4d", "1/3", "2/3", 0.3581], ["Nb", "4c", 0, 0, 0.0913], ["Nb", "4d", "1/3", "2/3", 0.1974], ["O", "6f", 0.458, 0, 0.25], ["O", "12g", 0.0999, 0.3301, 0.4437], ["O", "12g", 0.1209, 0.3328, 0.6544]], "relaxed_in": "PBE0", "starting_structure": "a measured one from the Crystallography Open Database", "before_relaxation": {"space_group": "P-3c1", "cell": {"a": 5.666, "c": 22.968}, "sites": [["Sr", "2a", 0, 0, 0.25], ["Sr", "4d", "1/3", "2/3", 0.0311], ["Sr", "4d", "1/3", "2/3", 0.3578], ["Nb", "4c", 0, 0, 0.0908], ["Nb", "4d", "1/3", "2/3", 0.1972], ["O", "6f", 0.4639, 0, 0.25], ["O", "12g", 0.1096, 0.3327, 0.4443], ["O", "12g", 0.1252, 0.3339, 0.6535]]}}, "measured": ["Measured at an unlisted temperature: a = 5.666 Å and c = 22.968 Å (Teneze et al., Zeitschrift für Kristallographie - New Crystal Structures 215, 11, 2000; COD 8101224). The relaxed volume is 0.4% smaller. In the measured cell, the relaxed fractional coordinates put every atom within 0.06 Å of its measured place."], "notes_on_the_results": {"notes": ["Relaxed Sr₅Nb₄O₁₅: space group P-3c1, 48 atoms in the primitive cell, 13.25 Å³ per atom, 5.48 g/cm³", "Neighbours: Sr1 has 12 O (3 at 2.59, 6 at 2.75 and 3 at 3.06 Å) [SrO₁₂ cuboctahedron]. Sr2 has 12 O (6 at 2.54 to 2.58 and 6 at 3.26 to 3.33 Å) [distorted SrO₁₂ anticuboctahedron]. Sr3 has 12 O (6 at 2.59, 3 at 2.98 and 3 at 3.10 Å) [distorted SrO₁₂ cuboctahedron]. Nb1 has 6 O (3 at 1.84 and 3 at 2.20 Å) [NbO₆ octahedron, uneven bonds, angles 81 to 102°]. Nb2 has 6 O (3 at 1.93 and 3 at 2.04 Å) [NbO₆ octahedron, angles 87 to 96°]. O1 has 2 Nb at 2.04 Å (167° apart) and 4 Sr (1 at 2.59, 2 at 2.98 and 1 at 3.06 Å). O2 has 1 Nb at 1.84 Å and 3 Sr (1 at 2.54, 1 at 2.58 and 1 at 2.59 Å). O3 has 2 Nb at 1.93 and 2.20 Å (162° apart) and 4 Sr (2 at 2.59 to 2.75 and 2 at 3.10 to 3.33 Å). The shortest Sr–Nb distance is 3.46 Å and Sr–Sr 3.52 Å.", "Formation energy: −3.055 eV per atom, from fcc Sr (space group Fm-3m), bcc Nb (space group Im-3m) and O₂ molecules.", "Magnetism: no moments.", "r²SCAN had relaxed the crystal to 13.32 Å³ per atom.", "Band gap (PBE0): 5.23 eV, indirect, from M to Γ. The least direct gap is 5.26 eV, at Γ. On this structure r²SCAN's gap is 3.49 eV, and its least direct gap is 3.52 eV."]}, "run_times": {"this_calculation": ["The learned potential PET-MAD, first guess at the structure, which DFT may not use (48 atoms): 15 s on 4 vCPUs (AMD EPYC).", "r²SCAN single point, 3 runs (48 atoms): from 10 s (9 k-points) to 2.7 min (98 k-points) on 4 vCPUs, summing to 3.3 min.", "r²SCAN single point (48 atoms, 98 k-points): 11 s on 16 vCPUs (AMD EPYC).", "r²SCAN relaxation (48 atoms, 16 k-points, 6 steps): 27 s on 4 vCPUs (Intel Xeon 6975P-C).", "PBE0 relaxation (48 atoms, 9 k-points, 8 steps): 2.5 min on 16 vCPUs (AMD EPYC).", "r²SCAN single point with band energies, 3 runs (48 atoms, 16 k-points): from 8 s (bands at 14 k-points) to 28 s (bands at 34 k-points) on 16 vCPUs (AMD EPYC), summing to 49 s.", "PBE0 single point (48 atoms, 16 k-points): 58 s on 16 vCPUs (AMD EPYC).", "Together these used 88 vCPU-minutes."]}}